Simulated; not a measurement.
{"layers_of": "CO", "formula": "CO", "series": "Only the coverage changes.", "face": "Mo₃Si(110)", "about": "Part of a network of reactions for the thermal atomic layer deposition of Mo3Si on itself. The slab was cut from the crystal at rev-vdW-DF2's lattice (a = 4.891 Å), and is 6.7 Å thick, with its lowest 44% of atoms held and Si outermost. In rev-vdW-DF2 it had the lowest surface energy of 15 endings of 5 low-index faces that aren't polar, each in its smallest cell, at chemical potentials midway between those of the film's equilibria with its two neighbouring solids. In rev-vdW-DF2's tests of this slab with Cl, CO and an adatom, a finer k-mesh than the energies' moved an energy of adsorption by up to 0.008 eV (0.5%), a wider cell (where the site was the same) by 0.005 eV (0.3%), and more held layers by 0.05 eV (3.1%), where the percentages are of those energies' mean size.", "method": "Plane-wave PAW DFT in our DFT code. rev-vdW-DF2 made the structures and vibrations, from starts that learned potentials proposed, and r²SCAN+rVV10, optB88-vdW and RPBE are single points on those structures. optB88-vdW is close kin to rev-vdW-DF2, so their agreement shows little. RPBE has no dispersion, so it binds large fragments too weakly, to the slab and to each other. A star marks what is adsorbed. Energies are electronic, with no zero-point energy unless they say so. PET-MAD ran with D3 dispersion. The slab is Mo48Si24, with its lowest 32 atoms held, in a cell of 1.35 nm² by 22.5 Å, with a dipole correction. Its k-mesh is 2×2 shifted for structures and 3×3 shifted for energies, which are extrapolated from a Gaussian smearing of 0.2 eV. Each energy had a search for lower electronic states. rev-vdW-DF2's also tested for a magnet, and the other methods have spin only where it found one. Each layer is the lowest that was found with every copy whole and touching the slab, and with no atom of the slab over about 1.8 Å from its site. It has to repeat with the cell, so an order that doesn't fit is missed. Copies may not come within bonding distance, of about 1.25 single bonds, except by metal, Si or B atoms, or as bare P. Nothing here tests a layer against breaking up, or against a compound of the film.", "known_errors": ["Against 9 binding energies of H, O and small molecules on Ru, Rh and Ir, derived from measurements, the mean absolute error was 0.33 eV (29% of the mean size) in rev-vdW-DF2, 0.49 (43%) in r²SCAN+rVV10, 0.33 (29%) in optB88-vdW and 0.29 (25%) in RPBE. In rev-vdW-DF2, all of them were too strong. RPBE's error is mostly that of NH₃ and two alkanes, which it binds too weakly or not at all. In rev-vdW-DF2, 7 differences between them of over 0.2 eV (0.61 on average) were 25% off, and 100% had the right sign. So rev-vdW-DF2 missed our pass mark (0.2 eV and 25%, with differences under 50% off and 85% right in sign). Trends between faces are barely tested. No measured case had a halogen, a precursor or a large ligand, or was on Mo or a compound.", "Against the 7 densest layers seen in vacuum on Ru and Rh, the mean absolute error was 0.10 of a layer (17% of the mean size) in rev-vdW-DF2, 0.14 (23%) in r²SCAN+rVV10, 0.10 (17%) in optB88-vdW and 0.08 (14%) in RPBE. Ours end where one more molecule binds by under 30 kT, partly at assumed temperatures, and Cl's and Br's were 56% and 31% too dense in rev-vdW-DF2, though slow sticking may limit the measured ones. Against 2 measured falls of binding with coverage on Ru, the mean absolute error was 0.18 eV (41% of the mean size) in rev-vdW-DF2, 0.15 (34%) in r²SCAN+rVV10, 0.18 (40%) in optB88-vdW and 0.07 (16%) in RPBE. So rev-vdW-DF2 met our pass mark (20% in the layers, and 0.2 eV and 50% in the falls). No measured case was of a large ligand, or on Mo or a compound.", "For 42 random fragments and faces, a search twice as long from another seed differed by 0.010 eV a copy on average over 216 counts (4% of their mean change with coverage), and 0.24 at worst, where no atom of the slab had moved by over 0.8 Å. Where one had, it was 0.037 eV a copy on average over 69 counts (11% of their mean change with coverage), and 0.23 at worst.", "In 54 random cases with no spin in the narrower cells, VASP's r²SCAN+rVV10 gave the changes in a copy's mean energy with coverage within 0.011 eV of this program's on average (2.4% of their mean size), and 0.05 eV at worst."], "search": "At each count the learned potential PET-MAD began 80 to 96 relaxations, of ordered and random arrangements and of changes to the lowest. Another learned potential also ranked the lowest, with short anneals. DFT relaxed up to 4 of each count, and a lower one may exist.", "reaction": "CO(g) → CO*", "how_to_read": "A further copy's energy is the mean for those added since the row before. Structures have z from the clean slab's highest atom. Only the last listed copy vibrates, with everything else still, and it needn't be a typical one.", "clean_face_in_rev-vdW-DF2": {"sides_Å": [[11.98, 0.0], [-3.99, 11.3]], "repeats_of_its_smallest_cell": 4, "work_function_eV": 4.7, "highest_atoms_Å": "Mo 9.42 0.62 -2.37; Mo 5.43 3.44 -2.37; Mo -2.56 9.09 -2.37; Mo 1.44 6.27 -2.37; Mo 6.55 0.79 -2.37; Mo 2.56 3.61 -2.37; Mo 6.55 9.26 -2.37; Mo -1.44 6.44 -2.37; Mo 3.99 7.77 -1.53; Mo 0.00 10.59 -1.53; Mo 7.99 4.94 -1.53; Mo 0.00 2.12 -1.53; Mo 2.00 9.18 -1.52; Mo 2.00 0.71 -1.53; Mo 5.99 6.35 -1.53; Mo 9.98 3.53 -1.53; Mo 4.45 10.52 -0.58; Mo 4.45 2.05 -0.58; Mo 8.44 7.70 -0.58; Mo 0.45 4.88 -0.58; Mo 7.53 2.18 -0.58; Mo 3.54 5.01 -0.58; Mo 7.53 10.66 -0.58; Mo -0.45 7.83 -0.58; Si 6.04 0.06 0.00; Si 2.04 2.89 0.00; Si 6.04 8.54 0.00; Si -1.95 5.71 0.00; Si 1.95 7.00 0.00; Si -2.04 9.82 0.00; Si 5.94 4.17 0.00; Si 9.94 1.35 0.00"}, "layers": [{"copies": 1, "per_nm²": 0.7, "each_further_copy_eV": {"rev-vdW-DF2": -1.69, "r²SCAN+rVV10": -1.72, "optB88-vdW": -1.66, "RPBE": -1.29, "range": "0.43 eV, 27% of their mean size (0.06 eV without RPBE)", "signs": "agree"}, "in_rev-vdW-DF2": {"copies_by_their_bonds": {"C to 1 Mo": 1}, "bonds_to_the_slab_Å": {"C–Mo": "2.02"}, "mean_bader_charge_e": -0.33, "work_function_eV": 4.89, "largest_move_of_a_slab_atom_Å": 0.18, "the_last_copy's_wavenumbers_cm-1": "62 64 376 412 423 1952", "structure_Å": "C -3.55 7.69 1.60; O -3.55 7.70 2.76"}}, {"copies": 4, "per_nm²": 3.0, "each_further_copy_eV": {"rev-vdW-DF2": -1.69, "r²SCAN+rVV10": -1.74, "optB88-vdW": -1.67, "RPBE": -1.27, "range": "0.47 eV, 30% of their mean size (0.07 eV without RPBE)", "signs": "agree"}, "mean_of_all_copies_eV": {"rev-vdW-DF2": -1.69, "r²SCAN+rVV10": -1.74, "optB88-vdW": -1.67, "RPBE": -1.27}, "in_rev-vdW-DF2": {"copies_by_their_bonds": {"C to 1 Mo": 4}, "bonds_to_the_slab_Å": {"C–Mo": "2.02 to 2.03"}, "to_the_nearest_other_copy_Å": "3.25 to 3.26", "mean_bader_charge_e": -0.31, "work_function_eV": 5.27, "largest_move_of_a_slab_atom_Å": 0.18, "the_last_copy's_wavenumbers_cm-1": "62 77 374 414 422 1955", "structure_Å": "C 7.61 2.27 1.57; O 7.64 2.28 2.73; C 4.37 1.97 1.57; O 4.35 1.96 2.73; C 4.52 10.44 1.60; O 4.58 10.41 2.75; C 3.46 5.10 1.60; O 3.41 5.12 2.75"}}, {"copies": 8, "per_nm²": 5.9, "each_further_copy_eV": {"rev-vdW-DF2": -1.64, "r²SCAN+rVV10": -1.69, "optB88-vdW": -1.62, "RPBE": -1.2, "range": "0.49 eV, 32% of their mean size (0.07 eV without RPBE)", "signs": "agree"}, "mean_of_all_copies_eV": {"rev-vdW-DF2": -1.66, "r²SCAN+rVV10": -1.71, "optB88-vdW": -1.64, "RPBE": -1.23}, "in_rev-vdW-DF2": {"copies_by_their_bonds": {"C to 1 Mo": 8}, "bonds_to_the_slab_Å": {"C–Mo": "2.03"}, "to_the_nearest_other_copy_Å": "3.20 to 3.21", "mean_bader_charge_e": -0.3, "work_function_eV": 5.59, "largest_move_of_a_slab_atom_Å": 0.18, "the_last_copy's_wavenumbers_cm-1": "74 82 374 414 420 1958", "structure_Å": "C 7.60 2.24 1.59; O 7.62 2.25 2.74; C 0.42 4.79 1.59; O 0.41 4.77 2.74; C 4.41 1.98 1.59; O 4.40 1.96 2.74; C 8.40 7.62 1.59; O 8.39 7.61 2.74; C 4.41 10.44 1.59; O 4.41 10.41 2.74; C 3.61 5.09 1.59; O 3.64 5.11 2.74; C 7.61 10.73 1.59; O 7.63 10.76 2.74; C -0.38 7.89 1.59; O -0.37 7.90 2.74"}}, {"copies": 9, "per_nm²": 6.7, "each_further_copy_eV": {"rev-vdW-DF2": -0.41, "r²SCAN+rVV10": -0.46, "optB88-vdW": -0.35, "RPBE": 0.23, "range": "0.69 eV, 190% of their mean size (0.11 eV without RPBE)", "signs": "differ, but only by RPBE's"}, "mean_of_all_copies_eV": {"rev-vdW-DF2": -1.53, "r²SCAN+rVV10": -1.57, "optB88-vdW": -1.5, "RPBE": -1.07}, "in_rev-vdW-DF2": {"copies_by_their_bonds": {"C to 1 Mo": 9}, "bonds_to_the_slab_Å": {"C–Mo": "2.01 to 2.03"}, "to_the_nearest_other_copy_Å": "2.95 to 3.21", "mean_bader_charge_e": -0.32, "work_function_eV": 5.69, "largest_move_of_a_slab_atom_Å": 0.27, "the_last_copy's_wavenumbers_cm-1": "80 167 356 393 398 1817", "structure_Å": "C -0.39 7.90 1.59; O -0.38 7.92 2.75; C 7.43 10.55 1.60; O 7.38 10.49 2.75; C 4.55 2.15 1.60; O 4.60 2.20 2.75; C 8.35 7.48 1.58; O 8.33 7.42 2.73; C 4.29 10.43 1.58; O 4.23 10.40 2.73; C 0.39 4.80 1.59; O 0.39 4.78 2.75; C 3.64 5.22 1.58; O 3.66 5.28 2.73; C 7.69 2.28 1.58; O 7.75 2.31 2.73; C 1.99 0.71 0.76; O 1.98 0.71 1.93"}}, {"copies": 10, "per_nm²": 7.4, "each_further_copy_eV": {"rev-vdW-DF2": -0.33, "r²SCAN+rVV10": -0.4, "optB88-vdW": -0.33, "RPBE": 0.18, "range": "0.58 eV, 187% of their mean size (0.07 eV without RPBE)", "signs": "differ, but only by RPBE's"}, "mean_of_all_copies_eV": {"rev-vdW-DF2": -1.41, "r²SCAN+rVV10": -1.46, "optB88-vdW": -1.38, "RPBE": -0.95}, "in_rev-vdW-DF2": {"copies_by_their_bonds": {"C to 1 Mo": 9, "C to 1 Si": 1}, "bonds_to_the_slab_Å": {"C–Mo": "2.02 to 2.03", "C–Si": "1.89"}, "to_the_nearest_other_copy_Å": "2.94 to 3.20", "mean_bader_charge_e": -0.34, "work_function_eV": 5.66, "largest_move_of_a_slab_atom_Å": 0.27, "the_last_copy_is_bonded": "C to 1 Mo", "the_last_copy's_wavenumbers_cm-1": "81 168 357 392 398 1817", "structure_Å": "C -0.36 7.91 1.59; O -0.33 7.94 2.75; C 7.41 10.58 1.60; O 7.34 10.54 2.75; C 4.53 2.13 1.62; O 4.59 2.19 2.77; C 8.42 7.58 1.60; O 8.45 7.58 2.75; C 4.27 10.36 1.57; O 4.20 10.28 2.72; C 0.35 4.79 1.59; O 0.31 4.76 2.74; C 6.42 4.78 1.78; O 6.68 5.09 2.85; C 3.51 5.22 1.55; O 3.47 5.27 2.70; C 7.72 2.15 1.55; O 7.78 2.11 2.70; C 1.96 0.73 0.76; O 1.95 0.74 1.94"}}, {"copies": 12, "per_nm²": 8.9, "each_further_copy_eV": {"rev-vdW-DF2": -0.56, "r²SCAN+rVV10": -0.63, "optB88-vdW": -0.5, "RPBE": 0.11, "range": "0.74 eV, 164% of their mean size (0.13 eV without RPBE)", "signs": "differ, but only by RPBE's"}, "mean_of_all_copies_eV": {"rev-vdW-DF2": -1.27, "r²SCAN+rVV10": -1.32, "optB88-vdW": -1.23, "RPBE": -0.77}, "in_rev-vdW-DF2": {"copies_by_their_bonds": {"C to 1 Mo": 9, "C to 1 Si": 2, "C to 3 Mo and 1 Si; O to 1 Si": 1}, "bonds_to_the_slab_Å": {"C–Mo": "2.00 to 2.26", "C–Si": "1.89 to 2.21", "O–Si": "1.83"}, "to_the_nearest_other_copy_Å": "2.58 to 3.07", "mean_bader_charge_e": -0.43, "work_function_eV": 5.72, "largest_move_of_a_slab_atom_Å": 0.35, "the_last_copy_is_bonded": "C to 1 Mo", "the_last_copy's_wavenumbers_cm-1": "78 92 375 418 433 1948", "structure_Å": "C -1.68 10.59 1.78; O -1.58 11.06 2.82; C 4.21 10.56 1.54; O 4.13 10.61 2.69; C 7.20 5.99 0.23; O 6.76 5.30 1.27; C 0.57 4.97 1.60; O 0.61 5.02 2.75; C -0.27 7.97 1.55; O -0.19 8.03 2.71; C 8.59 7.58 1.72; O 8.65 7.58 2.87; C 5.56 7.96 1.79; O 5.30 7.74 2.88; C 7.41 10.54 1.60; O 7.32 10.47 2.75; C 0.00 2.09 0.76; O 0.02 2.09 1.93; C 3.76 5.07 1.55; O 3.82 5.07 2.70; C 4.49 1.99 1.62; O 4.53 2.00 2.77; C 7.61 2.44 1.54; O 7.65 2.55 2.69"}}, {"copies": 16, "per_nm²": 11.8, "each_further_copy_eV": {"rev-vdW-DF2": -0.79, "r²SCAN+rVV10": -0.88, "optB88-vdW": -0.7, "RPBE": -0.03, "range": "0.85 eV, 142% of their mean size (0.18 eV without RPBE)", "signs": "too near zero to tell"}, "mean_of_all_copies_eV": {"rev-vdW-DF2": -1.15, "r²SCAN+rVV10": -1.21, "optB88-vdW": -1.1, "RPBE": -0.59}, "in_rev-vdW-DF2": {"copies_by_their_bonds": {"C to 1 Mo": 8, "C to 1 Si": 4, "C to 3 Mo and 1 Si; O to 1 Si": 4}, "bonds_to_the_slab_Å": {"C–Mo": "1.99 to 2.27", "C–Si": "1.88 to 2.25", "O–Si": "1.81 to 1.84"}, "to_the_nearest_other_copy_Å": "2.51 to 3.03", "mean_bader_charge_e": -0.6, "work_function_eV": 5.75, "largest_move_of_a_slab_atom_Å": 0.34, "the_last_copy_is_bonded": "C to 3 Mo and 1 Si; O to 1 Si", "the_last_copy's_wavenumbers_cm-1": "214 320 353 387 541 1148", "structure_Å": "C 4.30 1.80 1.52; O 4.27 1.71 2.68; C 4.25 10.40 1.53; O 4.18 10.36 2.69; C 2.36 7.50 1.83; O 2.52 7.70 2.94; C -1.64 10.41 1.83; O -1.51 10.62 2.95; C -0.52 7.75 1.67; O -0.58 7.66 2.82; C 7.42 2.30 1.52; O 7.36 2.34 2.68; C 4.69 6.79 0.20; O 5.15 7.47 1.25; C 0.78 1.10 0.22; O 1.25 1.75 1.29; C 10.31 1.96 1.80; O 10.49 2.25 2.89; C 3.81 4.87 1.67; O 3.90 4.80 2.82; C 7.43 10.65 1.67; O 7.35 10.61 2.83; C 9.66 5.20 1.82; O 9.47 4.98 2.92; C 8.20 7.73 1.69; O 8.13 7.75 2.84; C 0.59 4.66 1.55; O 0.66 4.61 2.71; C 7.26 5.93 0.22; O 6.82 5.23 1.25; C 0.79 9.55 0.22; O 1.24 10.21 1.28"}}], "denser_layers": "With 17 copies DFT's relaxations left no such layer: two copies came within bonding distance (7 starts). So the last row is where the search ended, and a real layer may saturate before or after it.", "unevenness": "In rev-vdW-DF2 these counts lie above patches of a thinner and a denser layer: 9 (0.22 eV a cell), 10 (0.52 eV a cell), 12 (0.66 eV a cell). Either the copies gather into islands, or the cell or the search missed a lower arrangement.", "whether_the_methods_agree_on_further_copies": {"margin_eV": 0.05, "on_each_member's_sign": {"agree": 3, "disagree": 3, "too_close_to_tell": 1}, "on_each_pair's_order": {"agree": 17, "disagree": 0, "too_close_to_tell": 4}}, "run_times": ["a search for a fragment's layers with the learned potential PET-MAD (112 atoms): 2,717 s on 16 vCPUs (AMD EPYC).", "anneals by molecular dynamics, and relaxations with a learned potential, and not DFT, 9 runs (74 to 108 atoms): 91 to 212 s each on one shared H100.", "relaxations with a learned potential, and not DFT, 9 runs (74 to 108 atoms): 1 to 3 s each on one shared H100.", "rev-vdW-DF2 relaxation of a slab in our DFT code, 37 runs (72 to 108 atoms): 31 to 524 s each on 16 vCPUs (AMD EPYC).", "rev-vdW-DF2 single point on a slab in our DFT code, with a search for lower electronic states, 9 runs (72 to 104 atoms): 19 to 447 s each on 16 vCPUs (AMD EPYC).", "r²SCAN+rVV10 single point on a slab in our DFT code, with a search for lower electronic states, 8 runs (72 to 104 atoms): 95 to 258 s each on 16 vCPUs (AMD EPYC).", "optB88-vdW single point on a slab in our DFT code, with a search for lower electronic states, 8 runs (72 to 104 atoms): 30 to 94 s each on 16 vCPUs (AMD EPYC).", "RPBE single point on a slab in our DFT code, with a search for lower electronic states, 8 runs (72 to 104 atoms): 33 to 71 s each on 16 vCPUs (AMD EPYC).", "rev-vdW-DF2 force constants of an adsorbate by finite differences in our DFT code, 7 runs (74 to 104 atoms): 198 to 330 s each on 16 vCPUs (AMD EPYC)."]}